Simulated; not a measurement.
{"formula": "ScAlPo3", "space_group": "Ama2", "property": "orbital make-up of the electronic states", "method": {"name": "r²SCAN+rVV10, with Löwdin's projections of the states", "program": "our DFT code", "known_error": "In our tests on 61 crystals, our DFT code and VASP agreed within 0.05 eV on a centre and 1 point on a share nine times in ten, but another choice of orbitals often changes a share by 10 to 60% of itself, and typically moves a centre by 0.1 eV, or by 0.3 for an early metal's d and 0.7 for a metal's p."}, "notes": ["Our DFT code projects the states on free atoms' orbitals, made orthogonal by Löwdin's method, and our own script averages over energy, so counts and shares are approximate.", "A shell's centre is the mean energy of the middle 80% of its filled states, over all its element's atoms, and its marks are the means around their 10% and 90% points. Its count includes its share of the bonds, so a formally empty shell has one too.", "Energies are from the valence-band top, and states are counted down to −17 eV. A shell may have gaps between its marks, so its centre is a mean and needn't be a level. Weight in a distant band can pull a mark far out, and the centre too.", "The shares of the highest filled and the lowest empty state are means over any states that are degenerate with them. Those within 0.3 eV can differ, since a flatter band nearby can outweigh that state.", "The rest of the states lies in shells that aren't named, such as most elements' outer s, or in no orbital, as between the atoms. Most metals' empty p shells aren't projected on, so their neighbours' counts and shares take in part of that weight.", "The d shell of Sc is wide enough to take in part of the neighbours' states, so its weight in the filled states can be too high.", "These states are calculated without spin–orbit coupling, which would split Po 6p, and could mix or swap the make-up of the band edges.", "The remaining notes are on the crystal's structure and ground state.", "Nearly all the compounds of Po from which the hull is built are copies of like elements' compounds, so a missing competing phase is likelier than usual.", "Without spin–orbit coupling, the gap in r²SCAN+rVV10 of a compound of Pb, Bi or Po can be far wider than the real one, as it is in PbTe and Bi₂Te₃.", "With spin–orbit coupling a gap in r²SCAN+rVV10 is usually too narrow, so it needn't be nearer the real one than the gap without."], "structure": {"cell": {"a": 4.261, "b": 23.741, "c": 7.05}, "sites": [["Sc", "4b", 0.25, 0.1693, 0], ["Al", "4b", 0.25, 0.3709, 0.0851], ["Po", "4b", 0.25, 0.0706, 0.734], ["Po", "4b", 0.25, 0.2695, 0.2694], ["Po", "4b", 0.25, 0.392, 0.7111]], "relaxed_in": "r²SCAN+rVV10", "starting_structure": "a guess, made by putting other elements into another crystal's structure, with its cell estimated from like compounds, by learned potentials and a fit to DFT's volumes"}, "values": {"filled_shells": {"Sc 3d": {"electrons_per_atom": 1.6, "centre_eV": -2.27, "lower_mark_eV": -6.6, "upper_mark_eV": -1.2}, "Al 3p": {"electrons_per_atom": 1.8, "centre_eV": -4.85, "lower_mark_eV": -13.1, "upper_mark_eV": -1.7}, "Po 6p": {"electrons_per_atom": 4.4, "centre_eV": -2.53, "lower_mark_eV": -4.7, "upper_mark_eV": -1.2}}, "shares_within_0.3_eV_of_the_valence_band_top_percent": {"Po 6p": 93, "Sc 3d": 4, "the rest": 3}, "shares_within_0.3_eV_of_the_conduction_band_bottom_percent": {"Sc 3d": 70, "Po 6p": 8, "Al 3p": 5, "the rest": 18}, "shares_of_the_highest_filled_state_percent": {"Po 6p": 97, "the rest": 2}, "shares_of_the_lowest_empty_state_percent": {"Sc 3d": 55, "Po 6p": 13, "Al 3p": 2, "the rest": 31}}, "ground_state": {"method": "r²SCAN+rVV10", "program": "our DFT code", "energy_above_hull_meV_per_atom": 26, "magnetic_order": "none"}, "notes_on_the_results": {"notes": ["The remaining notes are on the crystal's structure and ground state.", "Spin–orbit coupling takes the ground state's density of states at the Fermi level from 0.00 to 0.07 per eV per atom."]}, "run_times": {"this_property": ["Our DFT code, r²SCAN+rVV10 single point with density of states (10 atoms, 175 k-points, 832-point k-mesh for the density of states): 40 s on 16 vCPUs (AMD EPYC)."]}}